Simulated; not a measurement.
{"formula": "SiP2S6", "space_group": "R3", "property": "band gap", "method": {"name": "HSE06, without phonons or spin–orbit coupling, but for the values that name the coupling", "program": "dft", "known_error": "In our tests on 150 semiconductors to which it gave 1 to 4 eV, HSE06 missed the measured gap by 0.3 eV on average, and was up to about 1 eV too narrow in ionic ones."}, "notes": ["HSE06's band edges were sought on its k-mesh, at points where the ground state's bands lie at or near their edges, and where its own levels pointed to a narrower gap. So a place that symmetry doesn't fix is usually taken from those bands, and is only rough.", "Coordinates of k are in the reciprocal axes of the conventional cell."], "values": {"band_gap_eV": 2.56, "gap_type": "indirect", "valence_top_at": "near k = (0.64, −0.33, 0.95)", "conduction_bottom_at": "Γ", "least_direct_gap_eV": 2.81, "least_direct_gap_at": "near k = (0.6, −0.29, 1.07)", "band_gap_with_spin_orbit_eV": 2.55}, "structure": {"cell": {"a": 5.808, "c": 18.972}, "sites": [["Si", "3a", 0, 0, 0], ["P", "3a", 0, 0, 0.276], ["P", "3a", 0, 0, 0.3897], ["S", "9b", 0.0093, 0.3102, 0.0811], ["S", "9b", 0.0088, 0.6999, 0.9186]], "relaxed_in": "r²SCAN+rVV10", "starting_structure": "a calculated one from the Alexandria database"}, "ground_state": {"method": "r²SCAN+rVV10", "program": "dft", "energy_above_hull_meV_per_atom": 41, "band_gap_eV": 1.93, "magnetic_order": "none"}, "notes_on_the_results": {"notes": ["The gap with spin–orbit coupling is HSE06's, less the 0.01 eV that the coupling takes from the gap in r²SCAN on this structure."]}, "run_times": {"this_property": ["HSE06 single point with band energies (9 atoms, 4×4×4 k-mesh, bands at 3 k-points): 20 s on 16 vCPUs (AMD EPYC).", "r²SCAN single point, 2 runs (9 atoms): 6 s (4×4×4 k-mesh) and 11 s (245 k-points) on 4 vCPUs (AMD EPYC).", "r²SCAN single point with band energies, 4 runs (9 atoms, 4×4×4 k-mesh): from 7 s (bands at 15 k-points) to 12 s (bands at 55 k-points) on 4 vCPUs (AMD EPYC), summing to 37 s.", "r²SCAN+SOC single point with band energies (9 atoms, 4×4×4 k-mesh, with a search for the band edges over many further k-points): 14 s on 16 vCPUs (AMD EPYC).", "Together these used 13 vCPU-minutes.", "Of these, the runs added for a study of the band edges with spin–orbit coupling (methods run: r²SCAN, r²SCAN+SOC) used 7.3 vCPU-minutes.", "A calculation may also rest on runs that weren't added for it."]}}